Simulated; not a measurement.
{"material": "amorphous SiO₂/largely crystalline HfO₂ with an oxide layer of 75% Mo and 25% In", "family": "dipole layers between amorphous silica and largely crystalline hafnia", "design": {"dopant": "Mo", "codopant": "In", "share": 25}, "added_cations_1e14_per_cm2": {"In": 1.81, "Mo": 5.44}, "method": "Learned potentials made this structure. NEP89 quenched the two films, and PET-MAD relaxed them, and then, with every mass set to 25 u, melted the middle of the stack at 5000 K, held it at 3200 K for 4.5 ps, cooled it to 1400 K in 9 ps and then to 100 K, and relaxed it. r²SCAN at 500 eV (PAW, Γ point, dipole correction) then relaxed it for up to 12 steps, towards 0.12 eV/Å. Atoms tagged 0 stayed where the potentials put them, and those tagged 2 moved as one body. The undoped stacks' and crystalline oxides' values were calculated beforehand in the DFT code, with the same PAW files. A threshold shift is the vacuum step of a blank, which is the same stack with a layer of HfO₂, less this stack's.", "check_against_measurements": "This method missed its check: for six elements, differences between mean shifts were 0.32 V off, where 0.25 was allowed and predicting no change gives 0.44. That supports a large change's direction, and not its size. The other quantities are unchecked. No measured shift was compared for In. No measured shift was compared for Mo.", "limits": "There is no silicon channel, gate metal or fixed charge, and the layer was put at the interface by hand. The potentials have no explicit long-range electrostatics. PET-MAD's energies favour large dipoles more than r²SCAN's do, so it probably exaggerates differences between layers. The slab's free faces can set its gap. The melt's height is fixed by an assumed volume for each oxide, which the added thickness mostly repeats.", "note": "This is one small glass. Its step scatters from glass to glass by 0.6 to 1.2 V, depending on the layer, so only the mean of many is a prediction. A state's shares are as the DFT code divides it among the atoms, and another division would give other shares.", "zero_of_the_shifts": "The blank only adds HfO₂ to HfO₂, which should shift nothing, yet its vacuum step lies 0.26 ± 0.05 V from that of the stack with no layer, for an unknown cause. So the zero of these shifts is unsure by about that much, and those from the blank were mostly more negative than the measured ones.", "threshold_shift_of_all_cells_V": {"mean": -0.289, "standard_error": 0.073, "cells": 125, "mean_from_the_stack_with_no_layer": -0.028}, "r2SCAN": {"vacuum_step_hafnia_less_silica_eV": -1.407, "slab_gap_eV": 1.984, "highest_filled_state_shares": {"O": 0.95, "Si": 0.0, "Hf": 0.04, "Mo": 0.01, "In": 0.0}, "lowest_empty_state_shares": {"O": 0.38, "Si": 0.01, "Hf": 0.02, "Mo": 0.59, "In": 0.0}, "threshold_shift_V": 0.859, "largest_force_left_eV_per_angstrom": 0.104, "dopants": {"In": {"effective_coordination_number": 4.08, "oxygen_bond_angstrom": 2.062, "share_of_its_oxygens_on_Si": 0.22, "share_of_its_oxygens_on_Hf": 0.44}, "Mo": {"effective_coordination_number": 3.89, "oxygen_bond_angstrom": 1.776, "share_of_its_oxygens_on_Si": 0.22, "share_of_its_oxygens_on_Hf": 0.35}}, "Si_O_Si_bridges": 44, "oxygens_on_one_Si": 8, "O_O_bonds": 0}, "structure_from_the_learned_potentials": {"cell_angstrom": [10.5, 10.5, 30.0], "elements": "O O Si Si O O O O O Si O O O Si Si Si O O Si O Si O O Si O Si O Si O O O O O O O Si Si O Si O Si Si Si O O O Si Si O Si O O O O Si O O Si O O O O O O Si O O O O O Si O Hf O O O O Hf Hf Hf O O O O O Hf O Hf O Hf O O O O Hf Hf O O Hf O O O Hf Hf Hf O O O O Hf O O Hf O O Hf Hf O O O O O O O O Hf O Hf O O O O Hf O O O Hf Hf O Hf O O Hf O Mo O O O O O O O In O O O O O O O O O O O O Mo Mo Mo O O Mo In Mo", "tags": "01011100010100111110101100111011011000000010000101000001101110110101001122121222111121212111222212121112122211222112112212211112111212212221121211111111111111111111111111111", "positions_angstrom": [[4.548, 9.423, 6.067], [9.884, 3.515, 9.103], [1.286, 8.733, 8.676], [0.656, 2.587, 9.538], [3.835, 1.153, 13.465], [3.469, 1.192, 10.628], [8.358, 1.677, 8.238], [8.595, 7.397, 7.531], [8.01, 4.345, 7.343], [4.852, 6.422, 9.995], [7.079, 8.586, 5.578], [0.258, 1.5, 10.687], [4.397, 6.359, 8.454], [4.321, 5.8, 6.958], [5.533, 8.838, 11.569], [3.319, 0.48, 12.098], [8.84, 8.659, 9.684], [8.028, 4.815, 12.131], [7.816, 5.96, 10.997], [0.946, 1.65, 8.22], [9.372, 7.314, 8.931], [2.76, 8.645, 7.989], [5.9, 1.354, 9.468], [9.045, 3.822, 16.188], [8.089, 6.135, 5.351], [7.242, 4.876, 5.998], [5.093, 8.001, 10.271], [4.402, 2.006, 9.571], [4.283, 9.705, 11.961], [6.336, 0.711, 5.096], [6.305, 5.787, 10.42], [3.566, 5.779, 10.768], [6.229, 2.314, 7.135], [8.222, 6.225, 14.348], [2.787, 3.903, 12.402], [0.662, 1.818, 6.609], [0.393, 9.435, 6.002], [3.767, 2.085, 8.069], [6.037, 2.273, 5.537], [2.039, 2.406, 6.033], [8.977, 3.139, 7.806], [6.831, 1.205, 8.135], [0.563, 10.486, 11.198], [0.237, 0.528, 5.703], [6.647, 10.227, 7.514], [4.456, 2.57, 5.396], [3.451, 2.866, 6.652], [8.437, 8.905, 11.227], [1.895, 8.942, 5.56], [3.107, 4.195, 10.871], [9.952, 2.892, 6.524], [6.951, 3.549, 5.026], [3.434, 4.455, 6.934], [9.718, 8.455, 5.408], [8.378, 7.651, 5.943], [5.691, 5.384, 13.959], [1.838, 3.628, 9.965], [3.227, 8.516, 6.415], [9.682, 9.801, 11.798], [10.392, 5.064, 13.167], [1.748, 0.087, 12.297], [3.613, 6.975, 6.087], [8.566, 3.72, 14.631], [4.44, 3.488, 10.217], [6.135, 9.835, 6.017], [8.86, 6.016, 9.76], [0.512, 7.299, 8.853], [8.138, 7.383, 11.808], [0.296, 9.447, 7.615], [5.799, 5.492, 6.392], [8.877, 4.902, 13.532], [1.235, 9.547, 10.049], [1.442, 0.128, 23.445], [5.277, 8.882, 22.965], [6.373, 7.135, 21.292], [0.073, 0.132, 24.917], [9.002, 8.895, 19.404], [9.279, 1.877, 24.545], [1.441, 7.128, 23.443], [9.279, 8.876, 24.547], [10.185, 2.61, 16.456], [1.138, 3.608, 21.364], [4.119, 0.225, 20.258], [6.437, 3.705, 21.247], [5.322, 7.131, 24.924], [7.763, 7.189, 19.631], [8.134, 0.127, 24.973], [5.025, 5.45, 20.779], [2.554, 1.878, 23.161], [10.214, 5.364, 20.831], [1.416, 1.885, 19.375], [4.311, 5.324, 16.356], [0.074, 7.13, 24.918], [8.133, 3.628, 24.972], [4.026, 8.876, 24.548], [6.69, 7.128, 23.45], [3.557, 5.382, 19.404], [0.026, 5.384, 22.96], [3.662, 7.392, 15.892], [7.802, 1.878, 23.161], [1.545, 8.998, 19.542], [9.13, 0.23, 21.066], [7.636, 3.818, 19.357], [1.441, 3.628, 23.444], [5.089, 8.95, 20.865], [8.133, 7.127, 24.974], [5.322, 0.13, 24.922], [7.802, 5.379, 23.16], [3.594, 0.426, 17.123], [5.292, 1.885, 20.865], [7.804, 8.877, 23.161], [5.322, 3.63, 24.924], [4.026, 5.377, 24.55], [9.135, 7.12, 21.133], [0.419, 7.246, 18.065], [4.027, 1.876, 24.55], [7.739, 0.011, 19.624], [6.417, 8.906, 19.372], [0.027, 8.882, 22.961], [5.276, 5.382, 22.966], [3.864, 7.436, 20.665], [0.073, 3.629, 24.916], [2.881, 3.629, 24.972], [5.88, 0.257, 15.287], [7.655, 8.822, 14.42], [10.462, 1.78, 20.853], [6.372, 5.45, 19.31], [6.691, 0.127, 23.45], [6.457, 0.13, 21.347], [3.354, 3.066, 17.996], [3.954, 3.398, 20.891], [2.882, 0.127, 24.972], [2.248, 7.023, 19.342], [0.026, 1.883, 22.959], [2.555, 8.878, 23.157], [1.137, 7.069, 21.232], [9.278, 5.378, 24.546], [6.69, 3.628, 23.45], [5.275, 1.883, 22.966], [2.373, 3.707, 19.694], [10.03, 8.103, 15.632], [2.881, 7.128, 24.971], [10.462, 8.912, 20.854], [2.554, 5.378, 23.159], [3.596, 3.714, 16.354], [8.062, 7.299, 17.471], [6.968, 9.609, 11.4], [5.661, 7.773, 12.812], [9.172, 3.435, 20.663], [8.878, 5.474, 19.261], [3.142, 7.728, 17.701], [3.542, 9.246, 15.014], [1.797, 5.005, 13.747], [7.953, 3.563, 17.332], [6.672, 1.872, 19.378], [1.083, 5.216, 19.343], [2.051, 3.846, 15.535], [7.964, 10.304, 17.35], [4.496, 2.451, 15.546], [1.128, 0.145, 21.409], [1.831, 0.923, 15.184], [2.358, 6.632, 14.745], [8.745, 0.84, 15.226], [9.285, 1.391, 18.809], [9.907, 5.194, 16.309], [9.705, 6.979, 16.854], [6.494, 6.846, 14.152], [3.452, 0.528, 15.286], [5.762, 7.493, 15.639], [0.468, 10.482, 17.194], [9.625, 0.988, 17.075], [2.504, 0.165, 18.859], [7.439, 10.13, 15.519]]}, "structure_after_r2SCAN": {"cell_angstrom": [10.5, 10.5, 30.0], "elements": "O O Si Si O O O O O Si O O O Si Si Si O O Si O Si O O Si O Si O Si O O O O O O O Si Si O Si O Si Si Si O O O Si Si O Si O O O O Si O O Si O O O O O O Si O O O O O Si O Hf O O O O Hf Hf Hf O O O O O Hf O Hf O Hf O O O O Hf Hf O O Hf O O O Hf Hf Hf O O O O Hf O O Hf O O Hf Hf O O O O O O O O Hf O Hf O O O O Hf O O O Hf Hf O Hf O O Hf O Mo O O O O O O O In O O O O O O O O O O O O Mo Mo Mo O O Mo In Mo", "tags": "01011100010100111110101100111011011000000010000101000001101110110101001122121222111121212111222212121112122211222112112212211112111212212221121211111111111111111111111111111", "positions_angstrom": [[4.548, 9.423, 6.067], [9.881, 3.519, 9.103], [1.286, 8.733, 8.676], [0.665, 2.602, 9.528], [3.887, 1.258, 13.43], [3.457, 1.27, 10.631], [8.358, 1.677, 8.238], [8.595, 7.397, 7.531], [8.01, 4.345, 7.343], [4.858, 6.459, 9.991], [7.079, 8.586, 5.578], [0.288, 1.521, 10.685], [4.397, 6.359, 8.454], [4.321, 5.8, 6.958], [5.547, 8.907, 11.547], [3.336, 0.551, 12.096], [8.857, 8.68, 9.672], [8.044, 4.916, 12.193], [7.814, 6.015, 11.018], [0.946, 1.65, 8.22], [9.372, 7.324, 8.93], [2.76, 8.645, 7.989], [5.898, 1.376, 9.467], [9.16, 4.084, 16.24], [8.089, 6.135, 5.351], [7.242, 4.876, 5.998], [5.111, 8.037, 10.265], [4.408, 2.045, 9.566], [4.298, 9.781, 11.919], [6.336, 0.711, 5.096], [6.304, 5.822, 10.444], [3.563, 5.832, 10.762], [6.229, 2.314, 7.135], [8.266, 6.416, 14.369], [2.746, 3.987, 12.368], [0.662, 1.818, 6.609], [0.393, 9.435, 6.002], [3.767, 2.085, 8.069], [6.037, 2.273, 5.537], [2.039, 2.406, 6.033], [8.977, 3.139, 7.806], [6.831, 1.205, 8.135], [0.594, 10.508, 11.197], [0.237, 0.528, 5.703], [6.647, 10.227, 7.514], [4.456, 2.57, 5.396], [3.451, 2.866, 6.652], [8.451, 8.959, 11.206], [1.895, 8.942, 5.56], [3.101, 4.242, 10.836], [9.952, 2.892, 6.524], [6.951, 3.549, 5.026], [3.434, 4.455, 6.934], [9.718, 8.455, 5.408], [8.378, 7.651, 5.943], [5.748, 5.51, 13.999], [1.844, 3.657, 9.925], [3.227, 8.516, 6.415], [9.702, 9.832, 11.789], [10.421, 5.383, 13.126], [1.774, 0.125, 12.302], [3.613, 6.975, 6.087], [8.713, 3.931, 14.679], [4.441, 3.542, 10.187], [6.135, 9.835, 6.017], [8.855, 6.041, 9.782], [0.512, 7.299, 8.853], [8.128, 7.45, 11.807], [0.296, 9.447, 7.615], [5.799, 5.492, 6.392], [8.939, 5.106, 13.556], [1.25, 9.552, 10.051], [1.484, 0.396, 23.49], [5.319, 9.15, 23.011], [6.426, 7.401, 21.336], [0.116, 0.4, 24.963], [9.059, 9.158, 19.46], [9.322, 2.146, 24.59], [1.484, 7.396, 23.489], [9.322, 9.145, 24.593], [10.279, 2.866, 16.544], [1.2, 3.888, 21.399], [4.19, 0.491, 20.28], [6.497, 3.972, 21.287], [5.364, 7.399, 24.969], [7.825, 7.459, 19.695], [8.176, 0.396, 25.019], [5.093, 5.713, 20.81], [2.596, 2.146, 23.206], [10.281, 5.63, 20.875], [1.483, 2.133, 19.443], [4.269, 5.544, 16.347], [0.117, 7.399, 24.964], [8.176, 3.897, 25.017], [4.069, 9.145, 24.594], [6.733, 7.396, 23.495], [3.621, 5.635, 19.446], [0.069, 5.652, 23.006], [3.71, 7.612, 15.872], [7.844, 2.147, 23.207], [1.623, 9.256, 19.596], [9.185, 0.512, 21.089], [7.703, 4.085, 19.401], [1.484, 3.896, 23.49], [5.153, 9.223, 20.9], [8.176, 7.396, 25.02], [5.365, 0.398, 24.968], [7.845, 5.647, 23.206], [3.664, 0.666, 17.137], [5.366, 2.141, 20.905], [7.847, 9.146, 23.207], [5.365, 3.898, 24.969], [4.068, 5.646, 24.595], [9.197, 7.39, 21.191], [0.425, 7.529, 18.139], [4.069, 2.145, 24.596], [7.806, 0.281, 19.647], [6.479, 9.175, 19.409], [0.07, 9.151, 23.007], [5.318, 5.651, 23.012], [3.935, 7.71, 20.664], [0.116, 3.898, 24.962], [2.924, 3.897, 25.017], [6.072, 0.572, 15.322], [7.654, 9.015, 14.444], [10.528, 2.042, 20.904], [6.427, 5.71, 19.347], [6.734, 0.395, 23.496], [6.524, 0.394, 21.384], [3.182, 3.357, 17.898], [4.02, 3.623, 20.868], [2.924, 0.396, 25.018], [2.308, 7.281, 19.37], [0.069, 2.151, 23.004], [2.598, 9.147, 23.203], [1.198, 7.33, 21.271], [9.32, 5.646, 24.592], [6.733, 3.897, 23.495], [5.318, 2.152, 23.011], [2.421, 3.972, 19.713], [10.049, 8.412, 15.694], [2.923, 7.396, 25.016], [10.525, 9.178, 20.896], [2.596, 5.647, 23.205], [3.531, 3.951, 16.264], [8.1, 7.555, 17.519], [6.984, 9.669, 11.352], [5.671, 7.892, 12.828], [9.237, 3.688, 20.69], [8.931, 5.744, 19.326], [3.122, 7.932, 17.667], [3.696, 9.472, 15.035], [1.853, 5.294, 13.6], [8.052, 3.855, 17.371], [6.734, 2.139, 19.408], [1.138, 5.485, 19.376], [2.034, 4.109, 15.374], [8.091, 10.518, 17.363], [4.461, 2.666, 15.507], [1.182, 0.406, 21.456], [1.896, 1.072, 15.179], [2.478, 6.883, 14.622], [8.972, 0.99, 15.243], [9.341, 1.645, 18.806], [9.991, 5.474, 16.35], [9.741, 7.258, 16.902], [6.523, 6.99, 14.172], [3.534, 0.751, 15.295], [5.8, 7.621, 15.665], [0.62, 10.749, 17.291], [9.752, 1.211, 17.095], [2.56, 0.423, 18.875], [7.589, 10.348, 15.532]]}, "run_times": ["melt and quench of 2 cells with the learned potential PET-MAD, 64 runs (173 atoms): 3,303 to 6,552 s each on 4 vCPUs (AMD EPYC).", "r²SCAN relaxation, 128 runs (173 atoms): 122 to 1,024 s each on 16 vCPUs (AMD EPYC, Intel Xeon).", "HSE06 single point, 3 runs (173 atoms): 577 to 1,211 s each on 16 vCPUs (AMD EPYC, Intel Xeon)."]}